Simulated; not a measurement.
{"formula": "SrLa3O4Se3", "space_group": "Amm2", "property": "orbital make-up of the electronic states", "method": {"name": "r²SCAN, with Löwdin's projections of the states", "program": "our DFT code", "known_error": "In our tests on 61 crystals, our DFT code and VASP agreed within 0.05 eV on a centre and 1 point on a share nine times in ten, but another choice of orbitals often changes a share by 10 to 60% of itself, and typically moves a centre by 0.1 eV, or by 0.3 for an early metal's d and 0.7 for a metal's p."}, "notes": ["Our DFT code projects the states on free atoms' orbitals, made orthogonal by Löwdin's method, and our own script averages over energy, so counts and shares are approximate.", "A shell's centre is the mean energy of the middle 80% of its filled states, over all its element's atoms, and its marks are the means around their 10% and 90% points. Its count includes its share of the bonds, so a formally empty shell has one too.", "What a shell has below the lowest energy that is counted, as in the 2s bands of N, O and F, is left out, so its count can be short.", "Energies are from the Fermi level, and states are counted down to −12 eV. A shell may have gaps between its marks, so its centre is a mean and needn't be a level. Weight in a distant band can pull a mark far out, and the centre too.", "Densities of states are of both spins, and are converged to about 5%, except beside narrow peaks and in dips. Those at the Fermi level are averaged over about 0.1 eV, so beside a steep edge they take in its tail.", "The rest of the states lies in shells that aren't named, such as most elements' outer s, or in no orbital, as between the atoms. Most metals' empty p shells aren't projected on, so their neighbours' counts and shares take in part of that weight.", "The empty d shell of Sr is projected on for the shares, and not for the counts.", "The d shells of Sr and La are wide enough to take in part of the neighbours' states, so their weight in the filled states and at the Fermi level can be too high.", "The f shell of La is empty in the free atom, so its count is mixed in from other states, and its weight in the filled states and at the Fermi level depends much on the projection.", "These states are calculated without spin–orbit coupling, which would split Se 4p."], "structure": {"cell": {"a": 8.19, "b": 4.213, "c": 13.794}, "sites": [["Sr", "2a", 0, 0, 0], ["La", "2b", 0.5, 0, 0.0099], ["La", "4c", 0.2407, 0, 0.673], ["O", "2a", 0, 0, 0.5911], ["O", "2b", 0.5, 0, 0.5967], ["O", "4c", 0.2567, 0, 0.0932], ["Se", "2a", 0, 0, 0.316], ["Se", "4c", 0.3228, 0, 0.3537]], "relaxed_in": "r²SCAN", "starting_structure": "a calculated one, made by putting other elements into a structure from the Materials Project or the Crystallography Open Database and relaxing it with the learned potential PET-OMat"}, "values": {"filled_shells": {"La 5d": {"electrons_per_atom": 1.3, "centre_eV": -2.57, "lower_mark_eV": -3.4, "upper_mark_eV": -1.5}, "La 4f": {"electrons_per_atom": 0.2, "centre_eV": -1.8, "lower_mark_eV": -2.8, "upper_mark_eV": -0.9}, "O 2p": {"electrons_per_atom": 4.8, "centre_eV": -2.15, "lower_mark_eV": -3.0, "upper_mark_eV": -1.2}, "Se 4p": {"electrons_per_atom": 4.4, "centre_eV": -2.01, "lower_mark_eV": -4.0, "upper_mark_eV": -0.6}}, "states_at_the_fermi_level_per_eV_per_atom": 0.15, "mean_states_per_eV_per_atom_in_ranges_from_the_fermi_level": {"−1.5 to 0 eV": 0.61, "−0.3 to 0 eV": 0.19, "0 to 0.3 eV": 0.093, "0 to 1.5 eV": 0.064}, "shares_at_the_fermi_level_percent": {"Se 4p": 87, "La 5d": 4, "O 2p": 4, "La 4f": 2, "Sr 4d": 1, "the rest": 3}, "states_at_the_fermi_level_per_eV_per_atom_of_its_element": {"Sr 4d": 0.014, "La 5d": 0.021, "La 4f": 0.009, "O 2p": 0.014, "Se 4p": 0.46}}, "ground_state": {"method": "r²SCAN", "program": "our DFT code", "energy_above_hull_meV_per_atom": 46, "magnetic_order": "none"}, "notes_on_the_results": {"notes": ["Within 1.5 eV of the Fermi level the density of states, per eV and atom and averaged over about 0.1 eV, is highest (1.34) at the lower end of that range. Within 1.5 eV of the Fermi level it is lowest (0.047) at +1.40 eV."]}, "run_times": {"this_property": ["Our DFT code, r²SCAN single point with density of states, 2 runs (11 atoms, 405 k-points, 2,048-point k-mesh for the density of states): 79 to 80 s each on 16 vCPUs (AMD EPYC).", "Of these, the runs added for the analysis of the shells (methods run: r²SCAN) used 21 vCPU-minutes.", "Of these, the runs added for the analysis of the Fermi level (methods run: r²SCAN) used 21 vCPU-minutes.", "A calculation may also rest on runs that weren't added for it."]}}